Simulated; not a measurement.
{"formula": "ZrTiSe4", "space_group": "P2/m", "property": "Seebeck coefficient against doping and temperature", "of": {"carriers": "electrons"}, "method": {"name": "Boltzmann equation at a constant relaxation time, on HSE06's bands with spin–orbit coupling, as our own script fitted them to its levels and r²SCAN's", "program": "The DFT code and BoltzTraP2 26.3.1", "known_error": "In our tests on five undoped semimetals at 300 K, it had the wrong sign in two, and missed the measured coefficients by 8 to 79 μV/K, while it gave another, Fe₂VAl, a false gap of about 1 eV. In later tests with the DFT code on ScAs and WSi₂, whose bands overlap by over 1 eV, it had the right signs, and missed their small coefficients by up to 7 μV/K. Our only test on a doped crystal whose bands overlap by over 0.1 eV in r²SCAN was Cu₃SbSe₄, which is really a semiconductor, and there it missed measured coefficients by up to 370 μV/K."}, "notes": ["BoltzTraP2 interpolated the bands from 620 k-points that symmetry leaves distinct, and misses further points near the edges by about 1 meV.", "The undoped values hang on the gap, and the coefficient above all on the assumption that electrons and holes have the same relaxation time.", "Each mass is that of one parabolic band with as many electrons and the same conductivity or Seebeck coefficient. Those are of the electrons alone, and count the undoped crystal's own among them.", "The values without an axis are for grains of all orientations side by side. In so low a symmetry the axes are the conductivity's principal ones, which are found anew at each doping and temperature.", "While one sign of carrier conducts, the coefficient depends on how the relaxation time changes with energy, and not on its length. The second set of values has scattering in proportion to the density of states, which in doped crystals missed measurements by more, nearly always falling short, and sometimes had the wrong sign.", "Doping only moves the Fermi level in the static crystal's bands, which is crude at 10²¹ per cm³. Phonon drag and polarons are left out, and whether the crystal can be so doped or so heated isn't calculated."], "caution": "Some of these results are doubtful; see the notes after them.", "structure": {"cell": {"a": 6.37, "b": 3.675, "c": 6.113, "beta": 90.06}, "sites": [["Zr", "1a", 0, 0, 0], ["Ti", "1e", 0.5, 0.5, 0], ["Se", "2m", 0.3456, 0, 0.248], ["Se", "2n", 0.1787, 0.5, 0.7436]], "relaxed_in": "r²SCAN+rVV10", "starting_structure": "a calculated one from the Materials Project"}, "values": {"net_doping_per_cm3": [1e+18, 1e+19, 1e+20, 1e+21], "seebeck_coefficient_microvolt_per_K": {"300 K": [-453, -299, -158, -68], "600 K": [66, -222, -263, -121], "900 K": [62, 6, -260, -158]}, "seebeck_coefficient_with_scattering_by_density_of_states_microvolt_per_K": {"300 K": [-287, -190, -58, -29], "600 K": [203, 75, -130, -60], "900 K": [158, 152, -26, -87]}, "seebeck_coefficient_by_axis_microvolt_per_K": {"best conducting": {"300 K": [-446, -288, -147, -74], "600 K": [52, -224, -253, -128], "900 K": [46, -10, -260, -163]}, "second": {"300 K": [-463, -319, -176, -64], "600 K": [58, -237, -280, -119], "900 K": [35, -23, -278, -159]}, "third": {"300 K": [-460, -293, -146, -44], "600 K": [173, -142, -229, -84], "900 K": [221, 183, -154, -116]}}, "conductivity_over_relaxation_time_1e18_per_ohm_m_s": {"300 K": [0.05, 0.47, 4.3, 37], "600 K": [0.55, 0.62, 4.0, 35], "900 K": [2.5, 2.4, 4.2, 34]}, "conductivity_over_relaxation_time_by_axis_1e18_per_ohm_m_s": {"best conducting": {"300 K": [0.081, 0.77, 6.6, 53], "600 K": [0.78, 0.9, 5.7, 52], "900 K": [3.3, 3.2, 5.8, 50]}, "second": {"300 K": [0.054, 0.51, 5.2, 50], "600 K": [0.71, 0.8, 5.3, 48], "900 K": [3.2, 3.1, 5.8, 46]}, "third": {"300 K": [0.014, 0.13, 1.2, 7.1], "600 K": [0.16, 0.16, 0.95, 6.3], "900 K": [0.9, 0.8, 0.92, 5.4]}}, "undoped_seebeck_coefficient_microvolt_per_K": {"300 K": 205, "600 K": 103, "900 K": 68}, "undoped_seebeck_coefficient_with_scattering_by_density_of_states_microvolt_per_K": {"300 K": 360, "600 K": 208, "900 K": 159}, "undoped_seebeck_coefficient_by_axis_microvolt_per_K": {"best conducting": {"300 K": 181, "600 K": 88, "900 K": 52}, "second": {"300 K": 254, "600 K": 96, "900 K": 41}, "third": {"300 K": 61, "600 K": 209, "900 K": 225}}, "undoped_conductivity_over_relaxation_time_1e18_per_ohm_m_s": {"300 K": 0.018, "600 K": 0.57, "900 K": 2.5}, "undoped_conductivity_over_relaxation_time_by_axis_1e18_per_ohm_m_s": {"best conducting": {"300 K": 0.028, "600 K": 0.81, "900 K": 3.4}, "second": {"300 K": 0.023, "600 K": 0.74, "900 K": 3.2}, "third": {"300 K": 0.0034, "600 K": 0.17, "900 K": 0.91}}, "undoped_carriers_of_each_sign_per_cm3": {"300 K": 1.1e+17, "600 K": 4.2e+18, "900 K": 2.2e+19}, "fermi_level_above_the_conduction_band_bottom_eV": {"300 K": [-0.07, -0.01, 0.08, 0.23], "600 K": [-0.14, -0.1, 0.03, 0.21], "900 K": [-0.17, -0.15, -0.04, 0.18]}, "conductivity_mass_in_electron_masses": {"300 K": [0.59, 0.6, 0.65, 0.77], "600 K": [0.69, 0.69, 0.71, 0.8], "900 K": [0.76, 0.76, 0.77, 0.84]}, "seebeck_mass_in_electron_masses": {"300 K": [0.96, 1.0, 1.4, 2.3], "600 K": [1.6, 1.7, 1.8, 2.3], "900 K": [2.0, 2.0, 2.0, 2.2]}, "highest_power_factor_over_relaxation_time_1e10_W_per_m_K2_s": {"300 K": 17, "600 K": 52, "900 K": 84}, "doping_at_that_power_factor_per_cm3": {"300 K": 9e+20, "600 K": 1e+21, "900 K": 1e+21}, "seebeck_coefficient_at_that_power_factor_microvolt_per_K": {"300 K": -73, "600 K": -121, "900 K": -158}, "with_a_coefficient_of_at_least_100_microvolt_per_K": {"highest_power_factor_over_relaxation_time_1e10_W_per_m_K2_s": {"300 K": 16}, "doping_at_that_power_factor_per_cm3": {"300 K": 4e+20}, "seebeck_coefficient_at_that_power_factor_microvolt_per_K": {"300 K": -100}}, "gap_of_these_bands_eV": 0.23}, "ground_state": {"method": "r²SCAN+rVV10", "program": "dft", "energy_above_hull_meV_per_atom": 20, "magnetic_order": "none"}, "notes_on_the_results": {"notes": ["The bands are r²SCAN's, corrected by a fit to HSE06's own levels at 45 k-points. Near the edges the fit misses a point that is left out of it by about 4 meV, on average.", "The bands have a gap of 0.23 eV, against an overlap of 0.10 eV in r²SCAN with spin–orbit coupling.", "Within 0.3 eV of their bottom, the conduction bands have minima at the zone-boundary point k = (0.5, 0.5, −0.5) (one valley), at the zone-boundary point k = (0, 0, 0.5) (one valley, 0.07 eV higher) and at the zone-boundary point k = (0.5, 0.5, −0.5) (one valley, 0.15 eV higher). Here k is in the reciprocal axes of the conventional cell. Valleys with a barrier of under 15 meV between them count as one.", "If the real crystal has a gap, even HSE06 may leave it too narrow or closed, since the structure was relaxed without one, which can move the bonds that set it.", "The undoped crystal's own electrons and holes change the coefficient by 10 μV/K or more up to 10¹⁸ per cm³ at 300 K, up to 10¹⁹ at 600 K and up to 10²⁰ at 900 K, and the second set's often at heavier doping and lower temperature too. Those values, of which some even have their sign reversed, hang on the gap, and on giving electrons and holes the same relaxation time.", "The highest power factor is sought among the dopings of 10¹⁷ to 10²¹ per cm³ that give the coefficient the carriers' own sign, and leave the Fermi level within 0.5 eV of the gap. At 600 and 900 K it is still rising at one of those limits. At 300 K its coefficient is under 100 μV/K in size, so the carriers' own conduction of heat would leave a poor thermoelectric.", "The remaining notes are on the crystal's structure and ground state.", "The ground state's bands, in r²SCAN+rVV10, touch or overlap only slightly, and that functional can close a real gap."]}, "run_times": {"this_property": ["r²SCAN single point, 2 runs (6 atoms): 7 s (60 k-points) and 23 s (576 k-points) on 4 vCPUs (AMD EPYC).", "r²SCAN single point with band energies, 2 runs (6 atoms, 288 k-points): 11 s (bands at 436 k-points) and 25 s (bands at 1,422 k-points) on 16 vCPUs (AMD EPYC).", "r²SCAN single point with band energies (6 atoms, 288 k-points, bands at 25 k-points): 13 s on 4 vCPUs (AMD EPYC).", "r²SCAN+SOC single point with band energies, 9 runs (6 atoms, 360 k-points): from 16 s (bands at 24 k-points) to 33 s (bands at 148 k-points) on 16 vCPUs (AMD EPYC), summing to 3.7 min.", "Gaussian-process model of a hybrid's correction to the bands, 3 runs: 3 s each on 4 vCPUs (AMD EPYC), summing to 9 s.", "HSE06+SOC single point with band energies, 2 runs (6 atoms, 45 k-points, light settings): 72 s (bands at 12 k-points) and 86 s (bands at 18 k-points) on 16 vCPUs (AMD EPYC).", "BoltzTraP2, band interpolation and Boltzmann transport (6 atoms, 7 bands, 620 irreducible k-points): 53 s on 4 vCPUs (AMD EPYC).", "BoltzTraP2, band interpolation and search for valleys (6 atoms, 7 bands, 620 irreducible k-points): 44 s on 4 vCPUs (AMD EPYC).", "Together these used 2.0 vCPU-hours."]}}